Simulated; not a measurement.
{"formula": "Ca5P3F", "space_group": "P6_3/mcm", "property": "relaxed structure and formation energy", "method": {"name": "r²SCAN", "program": "dft", "known_error": "On compounds other than oxides and halides in our tests, it missed measured formation enthalpies by 0.06 eV per atom and volumes by 1.6% on average. Its competing phases and elements may have used any of our builds. Put on one zero, their energies agreed within 0.13 meV per atom in nine of ten, but about one magnetic run in fifty ended in another state."}, "notes": ["The hull is built from a list of measured and predicted phases of these elements, in the same method. Most of those were relaxed by a learned potential and then loosely by DFT, which in a few left the potential's cell as it was.", "A label such as Ca1 counts that element's sites, in the structure's order.", "The formation energy is relative to fcc Ca, black P (measured enthalpies usually start from red P or else from white P, which lies higher) and F₂ molecules.", "Our list of phases has no other structure of this formula, so none was compared."], "caution": "Some of these results are doubtful; see the notes after them.", "structure": {"cell": {"a": 8.237, "c": 6.509}, "sites": [["Ca", "4d", "1/3", "2/3", 0], ["Ca", "6g", 0.2468, 0, 0.25], ["P", "6g", 0.6086, 0, 0.25], ["F", "2b", 0, 0, 0]], "relaxed_in": "r²SCAN", "before_relaxation": {"source": "a calculated one from the Open Quantum Materials Database", "space_group": "P6_3/mcm", "cell": {"a": 8.232, "c": 6.48}, "sites": [["Ca", "4d", "1/3", "2/3", 0], ["Ca", "6g", 0.248, 0, 0.25], ["P", "6g", 0.6078, 0, 0.25], ["F", "2b", 0, 0, 0]]}}, "values": {"formation_energy_eV_per_atom": -1.826, "energy_above_hull_meV_per_atom": 0, "cohesive_energy_eV_per_atom": 4.21, "band_gap_eV": 1.01, "gap_is_direct": false, "least_direct_gap_eV": 1.04, "density_g_per_cm3": 2.71, "volume_Å3_per_atom": 21.25, "magnetic_order": "none", "dimensions_of_bonding": 3, "is_polar": false, "nearest_neighbours_Å": {"Ca–F": 2.6, "Ca–P": 2.82}, "neighbours": {"Ca1": "6 P at 3.02 Å [CaP₆ octahedron, angles 76 to 99°]", "Ca2": "2 F at 2.60 Å and 5 P (2 at 2.82, 1 at 2.98 and 2 at 3.47 Å) [distorted CaF₂P₅ pentagonal bipyramid]", "P": "9 Ca (7 at 2.82 to 3.02 and 2 at 3.47 Å)", "F": "6 Ca at 2.60 Å"}, "shortest_distances_of_other_pairs_Å": {"Ca–Ca": 3.25}, "lowest_mixture_of_other_formulas": [{"formula": "Ca3P2", "space_group": "C2/m", "share_of_atoms": 0.833, "formation_energy_eV_per_atom": -1.334, "structure_is_from": "OQMD"}, {"formula": "CaF2", "space_group": "Fm-3m", "share_of_atoms": 0.167, "formation_energy_eV_per_atom": -4.245, "structure_is_from": "the Materials Project"}], "energy_above_that_mixture_meV_per_atom": -7}, "notes_on_the_results": {"notes": ["A learned potential took the relaxation's first steps, and DFT finished it. Its relaxation looked for no distortion of lower symmetry, except any that an order of spins or orbitals brings. A separate calculation of its harmonic phonons, in the same method, gave an imaginary mode. That may mean that the crystal would distort at 0 K. These values are for the structure as given.", "Through its 6 P, Ca1 shares faces with 8 Ca, edges with 3 Ca, and corners with 18 Ca (Ca–P–Ca 127 to 146°). Through its 5 P and 2 F, Ca2 shares faces with 10 Ca, edges with 2 Ca, and corners with 16 Ca.", "The relaxed crystal is itself among the listed phases, one from OQMD.", "No moments survive from a start with parallel spins.", "The band gap is indirect, from Γ to a point near k = (0.27, 0.2, 0). The least direct gap lies at Γ. Here k is in the reciprocal axes of the conventional cell.", "At its size, the gap in r²SCAN is typically 20 to 40% too narrow, by our tests, and can be under half the real one."]}, "run_times": {"relaxation_and_ground_state": ["The learned potential PET-MAD, first guess at the structure, which DFT may not use (18 atoms): 13 s on 4 vCPUs (AMD EPYC).", "r²SCAN single point, 2 runs (18 atoms): 11 s (150 k-points) and 17 s (36 k-points, spin-polarised) on 4 vCPUs (AMD EPYC).", "r²SCAN relaxation (18 atoms, 36 k-points, 5 steps): 12 s on 4 vCPUs (AMD EPYC).", "r²SCAN single point with band energies (18 atoms, 36 k-points, bands at 44 k-points): 9 s on 16 vCPUs (AMD EPYC).", "r²SCAN single point with band energies (18 atoms, 36 k-points, bands at 11 k-points): 15 s on 4 vCPUs (AMD EPYC).", "Together these used 6.9 vCPU-minutes."]}}